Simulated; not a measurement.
{"formula": "Cu6NiGeS8", "space_group": "F-43m", "property": "magnetic ground state among collinear orders", "method": {"name": "r²SCAN", "program": "dft", "known_error": "On metals of V to Ni other than oxides and halides in our tests, it told rightly whether a magnet has a net moment or is an antiferromagnet in 82 of 96, made strong magnets' net moments 14% too large on average, and gave moments to 13 of 22 that have no magnetic order. Its competing phases and elements may have used any of our builds. Put on one zero, their energies agreed within 0.13 meV per atom in nine of ten, but about one magnetic run in fifty ended in another state."}, "notes": ["The moments are spins alone, and a site's is that within a sphere whose radius is about 0.4 of its atom's shortest bond.", "Moments that are too large can reverse the polarisation's sign, as they do in iron.", "In our tests r²SCAN made most magnetic metals' net moments too large, a few by over half. A weak moment can be several times too large, and even a large one may not be real.", "Without a U, r²SCAN can turn an insulating sulfide or selenide with moments into a metal, as r²SCAN did GaV₄S₈ in our tests, though most such metals had no gap in HSE06 either."], "caution": "Some of these results are doubtful; see the notes after them.", "structure": {"cell": {"a": 10.378}, "sites": [["Cu", "24f", 0.2424, 0, 0], ["Ni", "4c", 0.25, 0.25, 0.25], ["Ge", "4d", 0.75, 0.75, 0.75], ["S", "16e", 0.1289, 0.1289, 0.1289], ["S", "16e", 0.6249, 0.6249, 0.6249]], "relaxed_in": "r²SCAN", "starting_structure": "a calculated one, made by putting other elements into a structure from the Materials Project or the Crystallography Open Database and relaxing it with the learned potential PET-OMat"}, "values": {"magnetic_order": "ferromagnetic", "kind_of_order_is_decided_in_this_method": false, "net_moment_μB_per_formula_unit": 0.82, "magnetisation_T": 0.034, "site_moments_μB": {"Ni": 0.74}, "spin_polarisation_at_fermi_level_percent": -7, "list_of_orders": [{"order": "spins opposed in half of the Ni–Ni pairs at 7.34 Å", "energy_meV_per_magnetic_atom": -1.4}, {"order": "parallel spins", "energy_meV_per_magnetic_atom": 0}, {"order": "spins opposed in 2/3 of the Ni–Ni pairs at 7.34 Å", "energy_meV_per_magnetic_atom": 4.0}, {"order": "no moments", "energy_meV_per_magnetic_atom": 17.0}]}, "ground_state": {"method": "r²SCAN", "program": "dft", "energy_above_hull_meV_per_atom": 12}, "notes_on_the_results": {"notes": ["By their coarse meshes of k-points, the list's energies can be several meV off.", "The polarisation is averaged over about 0.1 eV, and is negative since it favours the minority spin.", "The magnetic order is undecided, since the lowest states are too close to rank with confidence. One of them has opposed spins and no net moment, and the values are for another.", "This is the lowest state found from eight collinear starts. The list's distances and energies, per Ni, are from rougher runs with fewer k-points, on the structure relaxed from parallel spins. With the full k-points, and relaxed only where that promised a gain, the best other state lies 2.4 meV per Ni higher."]}}